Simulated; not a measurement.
{"formula": "PtAl", "space_group": "P2_13", "property": "orbital make-up of the electronic states", "method": {"name": "r²SCAN, with Löwdin's projections of the states", "program": "our DFT code", "known_error": "In our tests on 61 crystals, our DFT code and VASP agreed within 0.05 eV on a centre and 1 point on a share nine times in ten, but another choice of orbitals often changes a share by 10 to 60% of itself, and typically moves a centre by 0.1 eV, or by 0.3 for an early metal's d and 0.7 for a metal's p."}, "notes": ["Our DFT code projects the states on free atoms' orbitals, made orthogonal by Löwdin's method, and our own script averages over energy, so counts and shares are approximate.", "A shell's centre is the mean energy of the middle 80% of its filled states, over all its element's atoms, and its marks are the means around their 10% and 90% points. Its count includes its share of the bonds, so a formally empty shell has one too.", "Energies are from the Fermi level, and states are counted down to −12 eV, or −17 for Al 3p. A shell may have gaps between its marks, so its centre is a mean and needn't be a level. Weight in a distant band can pull a mark far out, and the centre too.", "Densities of states are of both spins, and are converged to about 5%, except beside narrow peaks and in dips. Those at the Fermi level are averaged over about 0.1 eV, so beside a steep edge they take in its tail.", "The rest of the states lies in shells that aren't named, such as most elements' outer s, or in no orbital, as between the atoms. Most metals' empty p shells aren't projected on, so their neighbours' counts and shares take in part of that weight.", "These states are calculated without spin–orbit coupling, which would split Pt 5d."], "caution": "The crystal's structure or ground state is in some doubt; see the notes after the results.", "values": {"filled_shells": {"Pt 5d": {"electrons_per_atom": 9.1, "centre_eV": -3.98, "lower_mark_eV": -6.3, "upper_mark_eV": -1.9}, "Al 3p": {"electrons_per_atom": 2.2, "centre_eV": -4.6, "lower_mark_eV": -8.6, "upper_mark_eV": -0.7}}, "states_at_the_fermi_level_per_eV_per_atom": 0.14, "mean_states_per_eV_per_atom_in_ranges_from_the_fermi_level": {"−1.5 to 0 eV": 0.37, "−0.3 to 0 eV": 0.35, "0 to 0.3 eV": 0.083, "0 to 1.5 eV": 0.16}, "shares_at_the_fermi_level_percent": {"Al 3p": 45, "Pt 5d": 37, "the rest": 18}, "states_at_the_fermi_level_per_eV_per_atom_of_its_element": {"Pt 5d": 0.1, "Al 3p": 0.13}}, "structure": {"cell": {"a": 4.879}, "sites": [["Pt", "4a", 0.0951, 0.0951, 0.0951], ["Al", "4a", 0.4059, 0.4059, 0.4059]], "relaxed_in": "r²SCAN", "starting_structure": "a calculated one from the Materials Project"}, "ground_state": {"method": "r²SCAN", "program": "our DFT code", "energy_above_hull_meV_per_atom": 0, "magnetic_order": "none"}, "notes_on_the_results": {"notes": ["Within 1.5 eV of the Fermi level the density of states, per eV and atom and averaged over about 0.1 eV, is highest (0.47) at −0.95 eV. Within 1.5 eV of the Fermi level it is lowest (0.065) at +0.35 eV.", "The remaining notes are on the crystal's structure and ground state.", "Learned potentials relaxed some other structures of this formula and put them higher, and DFT didn't calculate them, so one may still be lower.", "Spin–orbit coupling takes the ground state's density of states at the Fermi level from 0.14 to 0.17 per eV per atom."]}, "run_times": {"this_property": ["Our DFT code, r²SCAN single point with density of states (8 atoms, 7×7×7 k-mesh, 14×14×14 k-mesh for the density of states): 70 s on 4 vCPUs (Intel Xeon)."]}}